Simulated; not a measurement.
{"material": "amorphous SiO₂/largely crystalline HfO₂ with an oxide layer of Pm, at 3.6×10¹⁴ cations/cm²", "family": "thinner and thicker dipole layers between amorphous silica and largely crystalline hafnia", "design": {"dopant": "Pm", "codopant": null, "share": 50, "cations": 4}, "added_cations_1e14_per_cm2": {"Pm": 3.63}, "method": "Learned potentials made this structure. NEP89 quenched the two films, and PET-MAD relaxed them, and then, with every mass set to 25 u, melted the middle of the stack at 5000 K, held it at 3200 K for 4.5 ps, cooled it to 1400 K in 9 ps and then to 100 K, and relaxed it. r²SCAN in our DFT code at 500 eV (PAW, Γ point, dipole correction) then relaxed it for up to 12 steps, towards 0.12 eV/Å. Atoms tagged 0 stayed where the potentials put them, and those tagged 2 moved as one body. The undoped stacks' and crystalline oxides' values were calculated beforehand in our DFT code, with the same PAW files. A threshold shift is the vacuum step of a blank, which is the same stack with a layer of HfO₂, less this stack's. The learned potential is poor for open 4f shells, so it melted La in place of Pm, and only the DFT relaxation tells the two apart. There Pm is trivalent, with its 4f electrons held in the core, so their levels are left out of the gap. The blank's layer has as many cations as this one. What HSE06 adds to the blank is taken from a blank with eight. No cell was tested for whether bonds still join the silica to the hafnia.", "check_against_measurements": "At this dose the method failed its check. With La, Al and Y, mean shifts from the blank were 0.165 V off, where predicting no shift gives 0.166, though the three came out in the measured order. From the stack with no layer, which wasn't the check's zero, they were 0.05 V off. The measured values were interpolated or scaled from other doses, and the other elements and quantities are unchecked at this one. No measured shift was compared for Pm.", "limits": "There is no silicon channel, gate metal or fixed charge, and the layer was put at the interface by hand. The potentials have no explicit long-range electrostatics. PET-MAD's energies favour large dipoles more than r²SCAN's do, so it probably exaggerates differences between layers. The slab's free faces can set its gap. The melt's height is fixed by an assumed volume for each oxide, which the added thickness mostly repeats.", "note": "This is one small glass. Its step scatters from glass to glass by 0.6 to 1.2 V, depending on the layer, so only the mean of many is a prediction. A state's shares are as our DFT code divides it among the atoms, and another division would give other shares.", "caution": "Some of these results are doubtful; see the notes after them.", "zero_of_the_shifts": "The blank only adds HfO₂ to HfO₂, which should shift nothing, yet its vacuum step lies 0.21 ± 0.05 V from that of the stack with no layer, for an unknown cause. So the zero of these shifts is unsure by about that much, and those from the blank were mostly more negative than the measured ones.", "threshold_shift_of_all_cells_V": {"mean": -0.421, "standard_error": 0.082, "cells": 128, "mean_from_the_stack_with_no_layer": -0.207}, "r2SCAN": {"vacuum_step_hafnia_less_silica_eV": -0.521, "slab_gap_eV": 4.029, "highest_filled_state_shares": {"O": 0.95, "Si": 0.0, "Hf": 0.05, "Pm": 0.0}, "lowest_empty_state_shares": {"O": 0.47, "Si": 0.0, "Hf": 0.52, "Pm": 0.01}, "threshold_shift_V": -0.598, "largest_force_left_eV_per_angstrom": 0.401, "dopants": {"Pm": {"effective_coordination_number": 5.0, "oxygen_bond_angstrom": 2.371, "share_of_its_oxygens_on_Si": 0.67, "share_of_its_oxygens_on_Hf": 0.61}}, "Si_O_Si_bridges": 42, "oxygens_on_one_Si": 12, "O_O_bonds": 0}, "HSE06_on_that_structure": {"vacuum_step_hafnia_less_silica_eV": -0.624, "slab_gap_eV": 5.076}, "structure_from_the_learned_potentials": {"cell_angstrom": [10.5, 10.5, 28.0], "elements": "O O O O Si O O Si O O O Si O O Si O O Si O O O O O O O O O O Si O Si O Si O O Si O Si O O O O Si O Si O O Si O O Si Si Si O O Si O O O O O Si Si O Si Si O Si Si Si O O O O O O O O O O O Hf Hf O Hf Hf O O O O O O O O O O O O O Hf O Hf O Hf O O O Hf O O O O Hf O O O O O Hf O Hf O Hf Hf Hf Hf Hf Hf Hf Hf O O O Hf Hf O O Hf O O O Hf O Hf O O Pm O O O Pm Pm O Pm", "tags": "1011110101001111001100110100100110001000100101010101011100000001010010011121111122212121112221212222221212111222111122121121111121221222222211121111111111", "positions_angstrom": [[1.25, 2.217, 9.561], [8.316, 8.392, 5.459], [3.45, 4.658, 12.186], [10.084, 1.376, 11.356], [0.213, 2.754, 10.667], [7.526, 6.434, 12.556], [6.318, 6.711, 5.28], [1.817, 4.725, 12.633], [1.421, 1.264, 5.534], [6.215, 0.936, 10.447], [6.534, 1.057, 5.959], [5.37, 5.598, 5.972], [4.871, 9.314, 10.22], [4.11, 4.97, 9.556], [6.9, 6.776, 14.088], [6.899, 3.191, 14.796], [9.181, 1.003, 5.6], [1.27, 0.757, 8.831], [5.988, 2.312, 12.631], [4.292, 2.679, 10.751], [0.269, 9.429, 5.735], [5.67, 9.144, 5.767], [6.038, 7.05, 10.389], [3.551, 7.429, 9.229], [2.613, 5.385, 7.575], [6.072, 4.662, 11.23], [7.86, 4.992, 8.136], [8.038, 2.604, 7.317], [4.492, 4.279, 10.946], [3.978, 0.631, 5.735], [2.709, 4.539, 6.191], [8.519, 5.917, 10.23], [4.552, 7.763, 10.497], [3.137, 3.019, 6.488], [5.168, 0.045, 8.032], [8.206, 8.943, 8.359], [1.184, 10.192, 10.044], [0.126, 0.5, 6.117], [1.202, 4.577, 5.598], [2.591, 0.856, 7.904], [1.87, 4.252, 14.21], [9.595, 8.329, 7.78], [6.825, 8.054, 6.041], [3.866, 7.576, 11.896], [2.78, 1.459, 6.403], [1.096, 6.135, 12.576], [8.992, 4.563, 5.797], [7.064, 5.97, 11.052], [10.44, 6.802, 5.806], [4.332, 0.354, 12.304], [10.389, 5.257, 6.279], [0.46, 10.429, 11.537], [3.793, 6.082, 8.415], [9.863, 9.248, 11.694], [9.599, 3.649, 9.893], [5.081, 1.513, 11.543], [3.939, 5.173, 5.303], [8.042, 10.459, 7.793], [7.034, 8.044, 7.67], [0.086, 0.824, 7.73], [4.993, 6.322, 7.372], [9.786, 8.22, 6.165], [7.77, 4.099, 6.786], [7.442, 9.335, 9.766], [9.235, 4.966, 9.006], [5.938, 10.18, 9.445], [6.305, 4.276, 6.128], [5.329, 0.082, 6.409], [6.126, 1.929, 14.201], [7.97, 1.132, 6.682], [10.423, 5.112, 7.914], [1.394, 0.043, 12.843], [0.092, 5.955, 16.066], [6.848, 7.1, 17.766], [5.879, 7.103, 22.666], [7.974, 6.162, 15.146], [4.447, 3.832, 19.118], [4.701, 1.906, 15.014], [4.976, 0.018, 18.97], [2.924, 1.419, 17.812], [8.642, 1.851, 20.904], [1.922, 8.848, 22.292], [4.508, 0.1, 21.193], [0.208, 10.121, 16.951], [9.755, 3.602, 21.193], [5.791, 5.438, 18.531], [5.92, 5.346, 20.71], [5.623, 4.548, 16.764], [8.311, 1.041, 16.423], [8.853, 8.283, 16.557], [8.321, 7.098, 22.718], [3.069, 0.099, 22.717], [3.393, 5.35, 20.905], [1.004, 3.616, 11.761], [0.628, 7.101, 22.664], [9.259, 3.788, 16.334], [5.879, 3.599, 22.668], [0.671, 8.848, 20.707], [3.069, 3.599, 22.72], [1.921, 5.349, 22.292], [8.32, 0.099, 22.716], [7.174, 8.848, 22.294], [7.126, 8.414, 14.08], [1.922, 1.847, 22.292], [0.647, 3.246, 18.066], [0.67, 5.35, 20.706], [1.387, 8.501, 14.595], [9.586, 9.023, 18.31], [7.58, 9.728, 18.498], [3.392, 1.85, 20.904], [8.644, 8.848, 20.903], [8.641, 5.35, 20.902], [8.775, 6.2, 17.099], [7.699, 4.828, 18.184], [8.296, 2.419, 18.47], [5.647, 9.539, 16.547], [8.32, 3.601, 22.72], [5.92, 1.841, 20.71], [4.331, 0.669, 16.653], [0.669, 1.84, 20.708], [0.766, 4.032, 15.99], [5.941, 1.885, 17.422], [7.172, 1.847, 22.294], [5.784, 8.663, 18.447], [0.853, 10.437, 15.024], [2.638, 3.16, 18.447], [9.99, 1.611, 17.485], [7.376, 3.298, 16.761], [4.507, 3.6, 21.196], [6.884, 1.127, 18.958], [3.069, 7.099, 22.718], [5.92, 8.847, 20.71], [9.372, 9.895, 14.361], [9.758, 0.1, 21.191], [7.172, 5.349, 22.294], [3.392, 8.849, 20.903], [0.629, 3.601, 22.662], [4.507, 7.101, 21.193], [5.88, 0.1, 22.666], [0.628, 0.1, 22.664], [9.816, 0.336, 19.134], [7.76, 9.788, 15.666], [9.628, 7.107, 18.841], [9.758, 7.1, 21.191], [0.568, 1.925, 15.674], [5.374, 6.363, 14.283], [4.32, 4.432, 14.908], [4.624, 7.09, 19.039], [2.709, 4.165, 16.761], [2.902, 10.434, 15.472], [7.857, 9.934, 12.315], [3.457, 9.091, 13.507], [6.806, 0.471, 14.222], [10.204, 7.262, 13.989]]}, "structure_after_r2SCAN": {"cell_angstrom": [10.5, 10.5, 28.0], "elements": "O O O O Si O O Si O O O Si O O Si O O Si O O O O O O O O O O Si O Si O Si O O Si O Si O O O O Si O Si O O Si O O Si Si Si O O Si O O O O O Si Si O Si Si O Si Si Si O O O O O O O O O O O Hf Hf O Hf Hf O O O O O O O O O O O O O Hf O Hf O Hf O O O Hf O O O O Hf O O O O O Hf O Hf O Hf Hf Hf Hf Hf Hf Hf Hf O O O Hf Hf O O Hf O O O Hf O Hf O O Pm O O O Pm Pm O Pm", "tags": "1011110101001111001100110100100110001000100101010101011100000001010010011121111122212121112221212222221212111222111122121121111121221222222211121111111111", "positions_angstrom": [[1.28, 2.23, 9.55], [8.316, 8.392, 5.459], [3.581, 4.983, 11.878], [10.183, 1.445, 11.36], [0.322, 2.848, 10.684], [7.588, 6.73, 12.434], [6.318, 6.711, 5.28], [2.007, 4.962, 12.447], [1.421, 1.264, 5.534], [6.339, 1.018, 10.203], [6.534, 1.057, 5.959], [5.37, 5.598, 5.972], [4.838, 9.368, 10.17], [4.299, 4.831, 9.358], [7.274, 7.309, 13.949], [7.44, 3.774, 14.351], [9.181, 1.003, 5.6], [1.27, 0.757, 8.831], [6.735, 2.335, 12.272], [4.492, 2.731, 10.998], [0.269, 9.429, 5.735], [5.67, 9.144, 5.767], [5.971, 7.088, 10.348], [3.498, 7.329, 9.358], [2.613, 5.385, 7.575], [6.199, 4.769, 11.234], [7.86, 4.992, 8.136], [8.038, 2.604, 7.317], [4.657, 4.342, 10.836], [3.978, 0.631, 5.735], [2.709, 4.539, 6.191], [8.546, 6.006, 10.157], [4.519, 7.84, 10.561], [3.137, 3.019, 6.488], [5.168, 0.045, 8.032], [8.206, 8.943, 8.359], [1.234, 10.18, 10.007], [0.126, 0.5, 6.117], [1.202, 4.577, 5.598], [2.591, 0.856, 7.904], [2.39, 4.613, 14.002], [9.595, 8.329, 7.78], [6.825, 8.054, 6.041], [3.901, 7.813, 12.004], [2.78, 1.459, 6.403], [1.156, 6.294, 12.426], [8.992, 4.563, 5.797], [7.115, 6.13, 11.003], [10.44, 6.802, 5.806], [5.059, 0.358, 12.438], [10.389, 5.257, 6.279], [0.695, 10.539, 11.53], [3.793, 6.082, 8.415], [10.142, 9.359, 11.86], [9.651, 3.704, 9.945], [5.491, 1.568, 11.506], [3.939, 5.173, 5.303], [8.042, 10.459, 7.793], [7.034, 8.044, 7.67], [0.086, 0.824, 7.73], [4.993, 6.322, 7.372], [9.786, 8.22, 6.165], [7.77, 4.099, 6.786], [7.478, 9.312, 9.784], [9.235, 4.966, 9.006], [5.976, 10.157, 9.415], [6.305, 4.276, 6.128], [5.329, 0.082, 6.409], [6.679, 2.456, 13.9], [7.97, 1.132, 6.682], [10.423, 5.112, 7.914], [1.788, 0.43, 12.621], [0.593, 6.436, 15.739], [7.436, 7.693, 17.414], [6.571, 7.694, 22.275], [8.418, 6.674, 14.923], [5.074, 4.41, 18.731], [5.198, 2.596, 14.603], [5.666, 0.622, 18.622], [3.572, 2.03, 17.477], [9.334, 2.442, 20.512], [2.614, 9.439, 21.901], [5.2, 0.69, 20.802], [0.878, 10.694, 16.713], [10.448, 4.192, 20.802], [6.371, 6.013, 18.135], [6.612, 5.937, 20.319], [6.166, 5.111, 16.369], [8.872, 1.558, 16.24], [9.594, 8.787, 16.221], [9.013, 7.688, 22.327], [3.762, 0.69, 22.326], [4.085, 5.94, 20.513], [1.172, 3.728, 11.725], [1.321, 7.692, 22.273], [9.865, 4.12, 15.939], [6.571, 4.19, 22.276], [1.364, 9.438, 20.316], [3.762, 4.19, 22.329], [2.613, 5.94, 21.901], [9.013, 0.689, 22.325], [7.866, 9.439, 21.902], [7.647, 8.913, 13.867], [2.614, 2.438, 21.901], [1.235, 3.823, 17.783], [1.362, 5.94, 20.315], [1.958, 8.941, 14.412], [10.269, 9.583, 17.98], [8.173, 10.193, 17.888], [4.085, 2.441, 20.512], [9.336, 9.439, 20.512], [9.333, 5.941, 20.511], [9.358, 6.817, 16.823], [8.262, 5.408, 17.771], [8.871, 3.109, 18.128], [6.026, 10.005, 16.197], [9.012, 4.191, 22.329], [6.612, 2.432, 20.319], [4.919, 1.272, 16.278], [1.361, 2.431, 20.317], [1.325, 4.559, 15.733], [6.582, 2.417, 16.999], [7.864, 2.438, 21.903], [6.325, 9.229, 18.086], [1.458, 10.942, 14.717], [3.226, 3.73, 18.186], [10.571, 2.202, 17.129], [7.936, 3.894, 16.351], [5.199, 4.191, 20.805], [7.632, 1.662, 18.509], [3.762, 7.689, 22.326], [6.613, 9.438, 20.319], [9.857, 10.496, 14.214], [10.45, 0.691, 20.8], [7.865, 5.94, 21.903], [4.085, 9.44, 20.512], [1.322, 4.192, 22.271], [5.2, 7.692, 20.802], [6.572, 0.691, 22.275], [1.321, 0.69, 22.273], [10.184, 0.93, 18.774], [8.301, 10.285, 15.56], [10.269, 7.665, 18.527], [10.45, 7.69, 20.8], [1.198, 2.417, 15.381], [5.697, 7.116, 14.282], [4.743, 4.974, 14.663], [5.203, 7.648, 18.66], [3.303, 4.75, 16.49], [3.499, 10.976, 15.14], [8.246, 10.525, 12.316], [4.188, 9.164, 13.76], [7.28, 1.005, 14.251], [10.671, 7.82, 13.772]]}, "notes_on_the_results": {"known_limit": "Where our DFT code holds a lanthanide's 4f shell in the core, it uses pslibrary's PAW files with an added f projector. That projector was set by agreement with VASP, so a repeat in VASP isn't wholly independent. "}, "run_times": ["melt and quench of 2 cells with the learned potential PET-MAD, 64 runs (154 atoms): 2,827 to 5,290 s each on 4 vCPUs (AMD EPYC).", "r²SCAN relaxation in our DFT code, 128 runs (154 atoms): 116 to 854 s each on 16 vCPUs (AMD EPYC, Intel Xeon).", "HSE06 single point in our DFT code, 4 runs (154 atoms): 492 to 603 s each on 16 vCPUs (AMD EPYC)."]}